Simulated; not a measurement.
{"formula": "V4Cr3", "space_group": "R-3m", "property": "orbital make-up of the electronic states", "method": {"name": "r²SCAN, with Löwdin's projections of the states", "program": "our DFT code", "known_error": "In our tests on 61 crystals, our DFT code and VASP agreed within 0.05 eV on a centre and 1 point on a share nine times in ten, but another choice of orbitals often changes a share by 10 to 60% of itself, and typically moves a centre by 0.1 eV, or by 0.3 for an early metal's d and 0.7 for a metal's p."}, "notes": ["Our DFT code projects the states on free atoms' orbitals, made orthogonal by Löwdin's method, and our own script averages over energy, so counts and shares are approximate.", "A shell's centre is the mean energy of the middle 80% of its filled states, over all its element's atoms, and its marks are the means around their 10% and 90% points. Its count includes its share of the bonds, so a formally empty shell has one too.", "Energies are from the Fermi level, and states are counted down to −17 eV. A shell may have gaps between its marks, so its centre is a mean and needn't be a level. Weight in a distant band can pull a mark far out, and the centre too.", "Densities of states are of both spins, and are converged to about 5%, except beside narrow peaks and in dips. Those at the Fermi level are averaged over about 0.1 eV, so beside a steep edge they take in its tail.", "The rest of the states lies in shells that aren't named, such as most elements' outer s, or in no orbital, as between the atoms. Most metals' empty p shells aren't projected on, so their neighbours' counts and shares take in part of that weight.", "The remaining notes are on the crystal's structure and ground state.", "r²SCAN puts the magnetic metals Cr, Fe and Co too low in energy beside many of their compounds, so one that has been made can seem unstable, most of all where that element is among its competing phases.", "r²SCAN can give a metal moments that are too large, or that the real one lacks, and can choose the wrong order."], "caution": "The crystal's structure or ground state is in some doubt; see the notes after the results.", "values": {"filled_shells": {"V 3d": {"electrons_per_atom": 4.0, "centre_eV": -1.43, "lower_mark_eV": -3.1, "upper_mark_eV": -0.2}, "Cr 3d": {"electrons_per_atom": 5.2, "centre_eV": -1.68, "lower_mark_eV": -3.1, "upper_mark_eV": -0.4}}, "states_at_the_fermi_level_per_eV_per_atom": 0.93, "mean_states_per_eV_per_atom_in_ranges_from_the_fermi_level": {"−1.5 to 0 eV": 1.68, "−0.3 to 0 eV": 1.63, "0 to 0.3 eV": 0.68, "0 to 1.5 eV": 0.58}, "shares_at_the_fermi_level_percent": {"V 3d": 55, "Cr 3d": 30, "the rest": 15}, "states_at_the_fermi_level_per_eV_per_atom_of_its_element": {"V 3d": 0.89, "Cr 3d": 0.65}}, "structure": {"cell": {"a": 4.081, "c": 18.394}, "sites": [["V", "6c", 0, 0, 0.2871], ["V", "6c", 0, 0, 0.4288], ["Cr", "3a", 0, 0, 0], ["Cr", "6c", 0, 0, 0.1422]], "relaxed_in": "r²SCAN", "starting_structure": "a calculated one from the Alexandria database"}, "ground_state": {"method": "r²SCAN", "program": "our DFT code", "energy_above_hull_meV_per_atom": 56, "magnetic_order": "antiferromagnetic"}, "notes_on_the_results": {"notes": ["Within 1.5 eV of the Fermi level the density of states, per eV and atom and averaged over about 0.1 eV, is highest (1.85) at −0.75 eV. It stays above half of that from −1.98 to +0.03 eV, which reaches beyond those 1.5 eV. Within 1.5 eV of the Fermi level it is lowest (0.30) at +0.65 eV.", "The remaining notes are on the crystal's structure and ground state.", "Another structure of this formula, one from Alexandria in space group Cm, lies 13 meV per atom below the crystal."]}, "run_times": {"this_property": ["Our DFT code, r²SCAN single point with density of states (7 atoms, 10×10×10 k-mesh, 19×19×19 k-mesh for the density of states, spin-polarised): 82 s on 16 vCPUs (AMD EPYC)."]}}